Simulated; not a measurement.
{"formula": "NaCaUBr6", "space_group": "P-31c", "property": "magnetic ordering temperature, exchange couplings and magnons", "method": {"name": "r²SCAN+U (U = 1 eV on uranium) fit to collinear orders' energies, with a classical Monte Carlo", "program": "The DFT code and UppASD 6.0.2", "known_error": "Our tests had too few crystals with such spins to give its error."}, "notes": ["These values belong to the calculated collinear order, which may well not be the real one, and another order would have others.", "The couplings are from the energies of collinear orders, with the relaxed crystal held. 9 runs were made, in cells of up to 36 atoms. The k-meshes have 9 to 18 points.", "The remaining notes are on the crystal's structure and ground state.", "The ground state's moments on uranium are the spins alone, without the orbital moments that spin–orbit coupling brings. The real moments on uranium, and their order, may be quite different, or they may vanish.", "In our tests on UO₂, CeO₂ and CeF₃, the gap in r²SCAN+U was about 1 to 3 eV too narrow (against the measured gaps in Chen and Kaltsoyannis, J. Phys. Chem. C 126, 11426, 2022; Lukens et al., Chemical Science, 2023; and Itoh et al., Journal of Luminescence, 2009).", "With spin–orbit coupling a gap in r²SCAN+U is usually too narrow, so it needn't be nearer the real one than the gap without.", "r²SCAN+U can choose the wrong magnetic order, or give one to a crystal that really has none."], "caution": "Some of these results are doubtful; see the notes after them.", "values": {"curie_temperature_K": null}, "structure": {"cell": {"a": 7.392, "c": 13.092}, "sites": [["Na", "2b", 0, 0, 0], ["Ca", "2c", "1/3", "2/3", 0.25], ["U", "2d", "2/3", "1/3", 0.25], ["Br", "12i", 0.0032, 0.3473, 0.1261]], "relaxed_in": "r²SCAN+U (U = 1 eV on uranium)", "starting_structure": "a calculated one from the Alexandria database"}, "ground_state": {"method": "r²SCAN+U", "program": "dft", "energy_above_hull_meV_per_atom": 22, "magnetic_order": "ferromagnetic", "kind_of_order_is_decided_in_this_method": false}, "notes_on_the_results": {"notes": ["Because of the f moments of U, none of the figures below is given as a value.", "They are fitted to E = −Σ J e·e over pairs of unit vectors, so a positive J favours parallel spins. There are 2 couplings, out to 7.8 Å, which take in those of longer bonds. The fit misses the energies by 0.00 meV per spin, where those energies span 0.05 meV per spin. The spins are U 3.0 μB, by the orders' net moments. Spin–orbit coupling is left out, and the functional describes the f moments of U badly, so what follows may be far from the truth.", "No coupling reaches 0.01 meV, so its spins are as good as free, and there are no values.", "The remaining notes are on the crystal's structure and ground state.", "The magnetic order is undecided, since the lowest states are too close to rank with confidence. The spins lie 7.4 Å or more apart and hardly couple, so they would be paramagnetic at all but the lowest temperatures."]}, "run_times": {"this_property": ["r²SCAN+U single point, 2 runs (18 atoms, 18 k-points, spin-polarised): 70 s to 1.7 min each on 4 vCPUs (Intel Xeon).", "r²SCAN+U single point, 7 runs (36 atoms, spin-polarised): from 37 s to 98 s (both of those: 12 k-points) on 16 vCPUs (Intel Xeon), summing to 7.5 min.", "Together these used 2.2 vCPU-hours."]}}